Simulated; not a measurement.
{"formula": "RbV5S8", "space_group": "Cm", "property": "phonon spectrum", "method": {"name": "harmonic phonons by finite displacements in r²SCAN", "program": "The DFT code for the forces and phonopy 4.13 for the interpolation, with our own scripts for the force constants and sums", "known_error": "In our tests of r²SCAN on magnetic insulators, mostly with a U, the highest optical frequency at Γ, without any longitudinal shift, was typically 1% from the measured one and at worst 35% (17 crystals), and the entropy, which lacks the spins' part, up to 22% too low (4)."}, "notes": ["The force constants are from frozen waves at 6 distinct wavevectors, on a superlattice that is at least 7 Å across.", "On a superlattice under 10 Å across the displacements may be off by 5% or more, since it has few of the long waves on which they rest.", "The sums over the modes are given whether or not the crystal survives to each temperature, and leave out anharmonicity, thermal expansion and the spins' part.", "The forces are those of its calculated ferrimagnetic order at 0 K.", "An instability between the calculated wavevectors could be missed, as could a weak one to a uniform strain.", "The Debye temperature is that of a Debye spectrum with the same mean frequency, and can lie far from the usual one, which rests on the sound waves.", "The dispersion's lines are in the reciprocal axes of the conventional cell, and run from Γ up to the wave that doubles the primitive cell. A point with * is interpolated, which is least sure for the lowest branches, and can make a real mode imaginary. On a superlattice under 10 Å across, a low mode with * can be off by half or more, as one was in our test of HfVGe. Without the LO–TO splitting, its longitudinal modes may be too low at ζ = 0, and any interpolated point is less sure.", "Wavevectors q are in the reciprocal axes of the conventional cell.", "The remaining notes are on the crystal's structure and ground state.", "r²SCAN can choose the wrong magnetic order, or give one to a crystal that really has none."], "caution": "Some of these results are doubtful; see the notes after them.", "values": {"has_imaginary_modes": false, "highest_frequency_cm-1": 410, "optical_frequencies_at_gamma_cm-1": [72, 73, 89, 107, 109, 113, 116, 137, 145, 147, 157, 164, 173, 205, 224, 235, 239, 249, 254, 256, 261, 273, 275, 277, 283, 286, 286, 292, 294, 301, 305, 316, 326, 336, 347, 357, 377, 401, 405], "frequencies_at_zone_boundary_cm-1": {"q = (0, 0, 1/2)": [48, 58, 60, 64, 69, 83, 95, 105, 109, 118, 135, 144, 145, 161, 162, 167, 206, 220, 236, 242, 251, 255, 256, 266, 272, 275, 281, 282, 285, 288, 292, 293, 301, 305, 315, 330, 340, 345, 361, 373, 405, 408], "q = (1, 0, 1/2)": [54, 60, 65, 69, 73, 92, 97, 102, 106, 110, 120, 144, 150, 160, 163, 170, 203, 224, 236, 244, 248, 252, 260, 264, 273, 274, 275, 282, 285, 286, 291, 295, 301, 311, 327, 333, 335, 349, 360, 373, 394, 410], "q = (1, 0, 0)": [56, 61, 63, 66, 78, 86, 96, 101, 114, 116, 126, 137, 151, 155, 161, 166, 200, 232, 235, 241, 251, 253, 258, 259, 268, 274, 277, 281, 288, 292, 292, 295, 301, 309, 323, 332, 337, 351, 358, 374, 397, 409], "q = (1/2, 1/2, 1/2)": [63, 76, 102, 122, 131, 136, 140, 144, 148, 149, 159, 170, 176, 177, 193, 208, 211, 223, 228, 235, 242, 255, 257, 263, 271, 272, 282, 287, 290, 294, 298, 301, 306, 309, 318, 320, 325, 326, 369, 373, 377, 385], "q = (1/2, 1/2, 0)": [64, 76, 103, 119, 133, 136, 141, 143, 152, 154, 160, 166, 171, 176, 193, 211, 214, 223, 226, 232, 241, 255, 258, 263, 271, 274, 280, 289, 291, 294, 298, 301, 305, 309, 319, 320, 324, 326, 366, 372, 380, 388]}, "dispersion_cm-1": {"(ζ, 0, 0)": {"ζ = 0": [0, 0, 0, 72, 73, 89, 107, 109, 113, 116, 137, 145, 147, 157, 164, 173, 205, 224, 235, 239, 249, 254, 256, 261, 273, 275, 277, 283, 286, 286, 292, 294, 301, 305, 316, 326, 336, 347, 357, 377, 401, 405], "ζ = 1/2*": [31, 35, 52, 72, 76, 85, 97, 104, 115, 121, 134, 140, 148, 157, 161, 170, 203, 227, 235, 240, 250, 253, 257, 259, 273, 273, 277, 282, 286, 289, 293, 294, 301, 306, 319, 329, 337, 349, 358, 375, 399, 407], "ζ = 1": [56, 61, 63, 66, 78, 86, 96, 101, 114, 116, 126, 137, 151, 155, 161, 166, 200, 232, 235, 241, 251, 253, 258, 259, 268, 274, 277, 281, 288, 292, 292, 295, 301, 309, 323, 332, 337, 351, 358, 374, 397, 409]}, "(0, ζ, 0)": {"ζ = 0": [0, 0, 0, 72, 73, 89, 107, 109, 113, 116, 137, 145, 147, 157, 164, 173, 205, 224, 235, 239, 249, 254, 256, 261, 273, 275, 277, 283, 286, 286, 292, 294, 301, 305, 316, 326, 336, 347, 357, 377, 401, 405], "ζ = 1/2*": [64, 76, 103, 119, 133, 137, 140, 143, 153, 154, 161, 166, 170, 175, 194, 210, 215, 221, 229, 232, 241, 254, 258, 263, 271, 275, 280, 289, 291, 294, 298, 301, 306, 308, 319, 320, 324, 326, 366, 372, 380, 387], "ζ = 1": [56, 61, 63, 66, 78, 86, 96, 101, 114, 116, 126, 137, 151, 155, 161, 166, 200, 232, 235, 241, 251, 253, 258, 259, 268, 274, 277, 281, 288, 292, 292, 295, 301, 309, 323, 332, 337, 351, 358, 374, 397, 409]}, "(0, 0, ζ)": {"ζ = 0": [0, 0, 0, 72, 73, 89, 107, 109, 113, 116, 137, 145, 147, 157, 164, 173, 205, 224, 235, 239, 249, 254, 256, 261, 273, 275, 277, 283, 286, 286, 292, 294, 301, 305, 316, 326, 336, 347, 357, 377, 401, 405], "ζ = 1/4*": [29, 34, 55, 68, 71, 77, 96, 108, 116, 121, 135, 145, 145, 159, 161, 170, 206, 221, 236, 242, 250, 255, 256, 263, 273, 274, 279, 282, 285, 287, 292, 293, 301, 305, 315, 328, 338, 347, 359, 375, 404, 406], "ζ = 1/2": [48, 58, 60, 64, 69, 83, 95, 105, 109, 118, 135, 144, 145, 161, 162, 167, 206, 220, 236, 242, 251, 255, 256, 266, 272, 275, 281, 282, 285, 288, 292, 293, 301, 305, 315, 330, 340, 345, 361, 373, 405, 408]}}, "density_of_states": {"bin_width_cm-1": 25, "percent_of_modes": [0, 1, 4, 5, 7, 9, 7, 3, 6, 8, 11, 14, 10, 5, 5, 4, 1]}, "mean_frequency_cm-1": 231, "mean_frequency_by_element_cm-1": {"Rb": 81, "V": 211, "S": 262}, "debye_temperature_of_the_mean_frequency_K": 442, "widest_gap_cm-1": 0, "zero_point_energy_meV_per_atom": 42.9, "vibrational_free_energy_meV_per_atom": {"50 K": 43, "100 K": 40, "200 K": 27, "298 K": 5, "600 K": -106, "1000 K": -311}, "vibrational_entropy_J_per_K_mol_atoms": {"50 K": 1.8, "100 K": 7.0, "200 K": 18.0, "298 K": 26.4, "600 K": 42.7, "1000 K": 55.3}, "isochoric_heat_capacity_J_per_K_mol_atoms": {"50 K": 4.1, "100 K": 11.5, "200 K": 19.6, "298 K": 22.2, "600 K": 24.2, "1000 K": 24.7}, "isochoric_specific_heat_at_298_K_J_per_g_K": 0.522, "mean_on_site_force_constant_N_per_m": {"Rb": 36, "V": 158, "S": 141}, "rms_displacement_along_one_axis_at_298_K_Å": {"Rb": 0.123, "V": 0.082, "S": 0.081}, "rms_displacement_along_one_axis_at_0_K_Å": {"Rb": 0.051, "V": 0.044, "S": 0.048}, "rms_displacement_by_axis_at_298_K_Å": {"Rb": {"a": 0.134, "b": 0.109, "c": 0.129}, "V": {"a": 0.084, "b": 0.08, "c": 0.083}, "S": {"a": 0.081, "b": 0.078, "c": 0.084}}}, "structure": {"cell": {"a": 17.731, "b": 3.512, "c": 8.651, "beta": 105.04}, "sites": [["Rb", "2a", 0, 0, 0], ["V", "2a", 0.1527, 0, 0.4888], ["V", "2a", 0.214, 0, 0.856], ["V", "2a", 0.508, 0, 0.498], ["V", "2a", 0.7913, 0, 0.1542], ["V", "2a", 0.8438, 0, 0.5225], ["S", "2a", 0.0764, 0, 0.6681], ["S", "2a", 0.2606, 0, 0.3424], ["S", "2a", 0.3387, 0, 0.0165], ["S", "2a", 0.4163, 0, 0.6743], ["S", "2a", 0.5883, 0, 0.3219], ["S", "2a", 0.666, 0, 0.9922], ["S", "2a", 0.7388, 0, 0.6644], ["S", "2a", 0.9263, 0, 0.3445]], "relaxed_in": "r²SCAN", "starting_structure": "a calculated one from the Materials Project"}, "ground_state": {"method": "r²SCAN", "program": "dft", "energy_above_hull_meV_per_atom": 0, "magnetic_order": "ferrimagnetic", "kind_of_order_is_decided_in_this_method": false}, "notes_on_the_results": {"notes": ["With so small a gap the electrons are smeared by 0.15 eV, as a metal's are, which can put some of them across it.", "The band gap in r²SCAN is too small for Born charges, so the LO–TO splitting is left out near Γ, and the top of each band of modes may be too low. So may the highest frequency, and any gap between the bands may be too wide or not be real.", "The zone's boundary is listed only where a wave doubles the cell. The softest mode there has 52% of its kinetic energy on S and 48% on V, and moves the atoms mostly along a.", "The spectrum has no gap wider than 6 cm⁻¹.", "The remaining notes are on the crystal's structure and ground state.", "The crystal's relaxation began in space group C2/m with 14 atoms in the primitive cell, and didn't keep that symmetry.", "The magnetic order is undecided, since the order that was lowest in rougher runs has no final run on this structure.", "The pattern of the opposed spins is in doubt, since the order that was lowest in rougher runs seems to lack a change of structure by which the ground state gained.", "Against the structure on which the magnetic orders were first compared, the lowest one's relaxation shifts atoms by up to 0.13 Å.", "Calculated moments can open a gap as narrow as this crystal's in one that is really a metal, as r²SCAN's do in TaSe₂, though a real gap may also be wider."]}, "run_times": {"this_property": ["r²SCAN single point, 225 runs (spin-polarised): from 31 s (14 atoms, 192 k-points) to 2.9 min (28 atoms, 96 k-points) on 16 vCPUs, summing to 5.6 h.", "phonopy, phonon spectrum and thermal properties from given force constants (14 atoms): 3 s on 4 vCPUs (AMD EPYC).", "phonopy, phonon density of states from given force constants (14 atoms): 2 s on 4 vCPUs (AMD EPYC).", "phonopy, phonon dispersion from given force constants (14 atoms): 2 s on 4 vCPUs (AMD EPYC).", "Together these used 90 vCPU-hours."]}}